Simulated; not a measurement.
{"formula": "CrAg3Au12", "space_group": "P4/mmm", "property": "magnetocrystalline anisotropy and orbital moments", "method": {"name": "r²SCAN with spin–orbit coupling, in the projected form, by second variation, summed by tetrahedra", "program": "dft", "known_error": "On 20 ferromagnetic metals in our tests, given their measured structures and orders, it had the measured easy direction for 16 and the anisotropy constant within a factor of two for 10, but another order can reverse its sign. r²SCAN has no unique form for spins that can tilt. On 60 random magnets with small cells, in the DFT code but with smearing, older PAW data and coarser k-meshes, the spin–orbit part in its multicollinear form, which we trust less, differed from the projected form's by a median of 21%, and had the other sign for 6. In the projected form, second variation came within 10% of self-consistent runs for 56 of the 58 of those that had both."}, "notes": ["These values belong to the calculated collinear order, which may well not be the real one, and another order would have others.", "With so heavy an element, second variation can be a third off a self-consistent result.", "The anisotropy is for 0 K, and includes the dipolar energy. We haven't tested the orbital moments against measurements.", "An element's sites are numbered as they come in the structure.", "The remaining notes are on the crystal's structure and ground state.", "r²SCAN puts the magnetic metals Cr, Fe and Co too low in energy beside many of their compounds, so one that has been made can seem unstable, most of all where that element is among its competing phases.", "r²SCAN can give a metal moments that are too large, or that the real one lacks, and can choose the wrong order."], "caution": "The crystal's structure or ground state is in some doubt; see the notes after the results.", "structure": {"cell": {"a": 4.11, "c": 16.427}, "sites": [["Cr", "1a", 0, 0, 0], ["Ag", "1b", 0, 0, 0.5], ["Ag", "2g", 0, 0, 0.249], ["Au", "1c", 0.5, 0.5, 0], ["Au", "1d", 0.5, 0.5, 0.5], ["Au", "2h", 0.5, 0.5, 0.2485], ["Au", "4i", 0, 0.5, 0.1222], ["Au", "4i", 0, 0.5, 0.3743]], "relaxed_in": "r²SCAN", "starting_structure": "a calculated one from the Alexandria database"}, "values": {"anisotropy_constant_MJ_per_m3": 0.22, "anisotropy_energy_meV_per_magnetic_atom": 0.39, "easy_axis": "c", "direction_is_clear_of_the_k_point_error": true, "spin_magnetisation_T": 0.18, "orbital_moments_μB": {"spins along c": {"Cr": -0.029, "Au1": 0.008, "Au3": 0.003, "Au4": 0.012}, "spins along a": {"Cr": -0.029, "Au1": 0.013, "Au3": 0.006, "Au4": 0.009}}}, "ground_state": {"method": "r²SCAN", "program": "dft", "energy_above_hull_meV_per_atom": 7, "magnetic_order": "ferromagnetic", "kind_of_order_is_decided_in_this_method": false}, "notes_on_the_results": {"notes": ["Spin–orbit coupling is added to the collinear state by second variation. In r²SCAN the spin moments within atomic spheres are Cr 3.86, Au1 0.05, Au4 0.04 μB.", "The easy axis is c. Spins at right angles to it, along a, cost 0.387 meV per magnetic atom more, so K = 0.223 MJ/m³, to within about 0.024 from the k-points and how they are summed.", "In meV per magnetic atom, the energy along a less that along c is made of +0.41 from spin–orbit coupling in second variation with smearing, +0.05 from removing the smearing and −0.07 from the dipolar fields between the atoms (without a sample's shape). Half the change in each element's spin–orbit energy is Cr −0.06, Ag +0.06, Au +0.29. That splits what two elements cause together equally between them, and would add up to the first part if second order were exact.", "Orbital moments are means over a site's atoms, projected on orthogonalised (Löwdin) atomic orbitals, in second variation, and positive where parallel to the atom's spin.", "The anisotropy field 2|K|/M would be 3.11 T and the hardness 2.93, but no field, magnetic hardness or energy product is given as a value where μ₀M is under 0.2 T.", "The dipolar part is summed over the spin density of the run without spin–orbit coupling. It leaves out each atom's field on itself, taking an atom to be all the points that lie nearest to it.", "In its projected form, r²SCAN sees the spin density only along the direction that is being tested, so a tilt of the spins away from that direction has no exchange field.", "The finest k-mesh has 1,944 points. The directions' energies are summed on it by tetrahedra, which have no smearing but converge more slowly with the k-mesh. The density, the spin and orbital moments and the elements' shares have a Gaussian smearing of 0.1 eV. The PAW data and the cutoff, of 528 eV, are the defaults of the DFT code.", "The remaining notes are on the crystal's structure and ground state.", "The magnetic order is undecided, since the lowest states are too close to rank with confidence."]}, "run_times": {"this_property": ["r²SCAN single point (16 atoms, 243 k-points, spin-polarised): 43 s on 8 vCPUs (Intel Xeon).", "NumPy and SciPy, dipolar sum over the spin density: 9 s on 8 vCPUs (Intel Xeon).", "r²SCAN single point with force-theorem magnetic anisotropy, continued from the converged state (16 atoms, 243 k-points, 1,944-point k-mesh for the non-self-consistent bands, spin-polarised): 7.1 min on 8 vCPUs (Intel Xeon).", "Together these used 64 vCPU-minutes."]}}